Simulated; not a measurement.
{"material": "C2/m TaTe₂(20-1) on Cmcm LaRh(001)", "family": "joints between two conductors", "design": {"substrate": "LaRh", "film": "TaTe2", "fit": 1}, "method": "One abrupt interface between two stoichiometric slabs in vacuum, at 0 K, with the film strained to the substrate. Indices are on the axes of each space group's standard setting. Each crystal was relaxed beforehand in r²SCAN+rVV10 in VASP. The learned potential PET-MAD ranked its faces and endings, and with D3 chose the arrangement, and but for magnetic metals and some other magnets set the film's thinning and inner displacements and each slab's far face, which DFT holds as they are. r²SCAN+rVV10 in our DFT code (PAW, 480 eV, dipole correction) relaxed up to 6 Å on each side of the interface, and the same atoms of each slab alone, for up to three pairs of endings. The values are those of the pair with the highest work of separation less the cost of its two cuts, which is the potential's less what the bare slabs gain in DFT.", "check_against_measurements": {"summary": "The works were compared with published values for 30 pairs. The 6 pairs of solid elements, whose values rest on estimated surface energies, were 0.27 J/m² off (root mean square), but the 24 of a metal on a carbide, nitride or boride, mostly measured as liquid drops and then raised by 28% (the median by which the solid metals' calculated surface energies exceed their liquids' measured surface tensions), were 1.3 J/m² too high on average, and their differences hardly beat predicting none (1.15 against 1.26 J/m²). The work functions of 41 faces, nearly all of elements, were 0.31 eV off, and 0.11 eV too low on average. Works between other compounds, and the distance, are unchecked. About a fifth of the library was added after this comparison: most of its magnets, ordered alloys and semimetals, every crystal of over 24 atoms, and those with Pr, Nd or a noble gas.", "properties": {"work of separation": {"bar": "missed, with an error in a change of 1.18 J/m², against a bar of 0.45 and 1.44 for predicting no change", "least_change_taken_as_resolved": "1.45 J/m²"}, "contact potential": {"bar": "missed, with an error in a change of 0.41 eV, against a bar of 0.30 and 0.82 for predicting no change", "least_change_taken_as_resolved": "0.45 eV"}}}, "warnings": ["Nothing tests how far the two crystals would react in time, or whether this interface could be grown. Other faces, endings or oxygen contents can give very different values."], "caution": "Some of these results are doubtful; see the notes after them.", "substrate": {"formula": "LaRh", "space_group": "Cmcm", "lattice_lengths_A": [3.966, 11.513, 4.098], "face": "(001)", "cells_in_the_ending": 1, "outer_planes_before_relaxing": "LaRh, LaRh at 2.0 Å", "on_the_relaxed_bare_face": "each element's outermost atom lies at a depth of 0.0 Å for La and 0.2 Å for Rh", "bare_work_function_eV": 3.09}, "film": {"formula": "TaTe2", "space_group": "C2/m", "lattice_lengths_A": [14.91, 3.671, 9.456], "face": "(20-1)", "cells_in_the_ending": 1, "outer_planes_before_relaxing": "Te₂, Te at 0.6 Å, Ta₃ at 2.0 Å", "on_the_relaxed_bare_face": "each element's outermost atom lies at a depth of 0.0 Å for Te and 2.0 Å for Ta", "note": "The lattice lengths are the unstrained crystal's, and the bare levels the strained film's.", "bare_work_function_eV": 4.89}, "fit": "3 cells of TaTe₂(20-1) on 5 of LaRh(001), with [010] along [510], in 114.2 Å² and 114 atoms; the film is strained by +4.2% and +2.9% in the plane and −2.8% along its normal", "values": {"work_of_separation_J_per_m2": 1.51, "shortest_distance_across_A": 2.61, "contact_potential_eV": 1.79}, "standard_errors": {}, "definitions": {"work_of_separation_J_per_m2": "The energy to part the interface into two relaxed slabs, with the film still strained.", "shortest_distance_across_A": "The shortest distance between an atom of the substrate and one of the film.", "contact_potential_eV": "The film's work function less the substrate's, on the bare faces that join."}, "search": ["the learned potential PET-MAD, with D3's dispersion, relaxed 32 placings, and has a work of separation of 1.65 J/m² for this one", "LaRh ends, before relaxing and in one cell of its face, in LaRh, LaRh at 2.0 Å", "TaTe₂ ends, before relaxing and in one cell of its face, in Te₂, Te at 0.6 Å, Ta₃ at 2.0 Å"], "other_endings": [], "bonding": "shortest distance across 2.61 Å (Te–Rh, the film's atom first); contacts within 1.17 times their covalent radii and 0.7 Å of both atoms' shortest: Te–Rh 6.1 per nm² at 2.61–2.87 Å, Te–La 9.6 per nm² at 3.07–3.54 Å", "structure": {"cell_A": [[-9.915, -5.757, 0.0], [9.915, -5.757, 0.0], [0.0, 0.0, 35.84]], "symbols": "La Rh La Rh La Rh La Rh La Rh La Rh La Rh La Rh La Rh La Rh La Rh La Rh La Rh La Rh La Rh La Rh La Rh La Rh La Rh La Rh La Rh La Rh La Rh La Rh La Rh La Rh La Rh La Rh La Rh La Rh Te Te Te Ta Ta Ta Te Te Te Te Te Te Ta Ta Ta Te Te Te Te Te Te Ta Ta Ta Te Te Te Te Te Te Ta Ta Ta Te Te Te Te Te Te Ta Ta Ta Te Te Te Te Te Te Ta Ta Ta Te Te Te", "substrate_atoms": 60, "positions_from_the_learned_potential_A": [[-1.96, -4.52, 6.53], [7.93, -6.64, 6.72], [5.96, -7.44, 8.53], [-3.92, -4.68, 8.6], [-1.96, -4.23, 10.58], [7.97, -6.84, 10.61], [5.98, -7.38, 12.53], [-3.95, -4.76, 12.53], [-2.09, -4.26, 14.65], [-2.03, -1.21, 14.5], [5.84, -7.23, 16.65], [-3.83, -5.12, 16.74], [2.01, -4.52, 6.53], [-7.93, -6.64, 6.72], [0.02, -1.68, 8.53], [0.05, -4.68, 8.6], [2.01, -4.23, 10.58], [-7.89, -6.84, 10.61], [-0.01, -1.65, 12.59], [-0.01, -4.76, 12.63], [2.05, -4.13, 14.56], [-7.99, -6.8, 14.57], [-0.18, -1.54, 16.65], [0.11, -4.89, 16.23], [-5.92, -4.52, 6.53], [3.97, -6.64, 6.72], [2.0, -7.44, 8.53], [-7.89, -4.68, 8.6], [-5.92, -4.23, 10.58], [4.0, -6.84, 10.61], [1.98, -7.38, 12.53], [-7.92, -4.76, 12.53], [-5.94, -4.17, 14.54], [3.98, -6.95, 14.4], [2.08, -7.15, 16.61], [-7.99, -5.02, 16.77], [5.97, -4.52, 6.53], [-3.97, -6.64, 6.72], [-5.93, -7.44, 8.53], [4.01, -4.68, 8.6], [5.98, -4.23, 10.58], [-3.93, -6.84, 10.61], [-5.94, -7.33, 12.56], [3.98, -4.72, 12.55], [5.9, -4.14, 14.56], [-3.92, -6.83, 14.52], [-5.96, -6.96, 16.54], [3.96, -5.15, 16.48], [0.02, -10.27, 6.53], [0.0, -6.64, 6.72], [-1.97, -7.44, 8.53], [7.98, -4.68, 8.6], [0.03, -9.99, 10.58], [0.04, -6.84, 10.61], [-1.95, -7.41, 12.59], [7.98, -4.77, 12.65], [0.13, -10.01, 14.65], [0.07, -6.95, 14.5], [-1.78, -7.34, 16.67], [7.8, -4.93, 16.23], [6.16, -5.81, 29.31], [2.94, -4.03, 29.27], [-7.03, -5.86, 28.83], [4.87, -7.41, 27.46], [5.09, -3.93, 27.42], [2.01, -2.39, 27.36], [-9.23, -5.86, 26.02], [3.94, -5.74, 25.58], [-5.88, -7.83, 25.51], [-7.15, -5.91, 22.46], [6.1, -6.07, 22.44], [3.04, -3.91, 22.4], [1.46, -2.33, 20.74], [8.23, -5.45, 20.81], [5.56, -3.98, 20.79], [-5.94, -7.82, 19.47], [-9.14, -5.76, 19.23], [3.97, -5.72, 19.14], [-0.45, -9.65, 29.31], [-3.67, -7.86, 29.27], [-3.72, -3.94, 28.83], [8.18, -5.49, 27.46], [-1.52, -7.77, 27.42], [-4.6, -6.23, 27.36], [-5.92, -3.94, 26.02], [-2.67, -9.58, 25.58], [-2.58, -5.91, 25.51], [-3.62, -3.85, 22.43], [-0.2, -9.63, 22.44], [-3.86, -7.55, 22.38], [-5.11, -5.34, 20.69], [2.3, -9.61, 20.68], [-1.8, -8.17, 20.72], [-2.71, -5.73, 19.22], [-5.87, -3.92, 18.27], [-2.63, -9.82, 18.64], [2.85, -7.73, 29.31], [-0.36, -5.95, 29.27], [-0.42, -2.02, 28.83], [1.57, -9.32, 27.46], [1.78, -5.85, 27.42], [-1.29, -4.31, 27.36], [-2.62, -2.03, 26.02], [0.63, -7.66, 25.58], [0.73, -3.99, 25.51], [-0.51, -1.85, 22.57], [2.83, -7.56, 22.4], [-0.55, -6.04, 22.42], [-1.08, -3.91, 20.8], [4.83, -8.13, 20.59], [1.54, -5.48, 20.73], [0.64, -4.03, 18.64], [-2.48, -2.01, 19.28], [0.58, -7.79, 19.25]], "relaxed_positions_A": [[-1.96, -4.52, 6.53], [7.93, -6.64, 6.72], [5.96, -7.44, 8.53], [-3.92, -4.68, 8.6], [-1.96, -4.23, 10.58], [7.97, -6.84, 10.61], [6.01, -7.42, 12.54], [-3.93, -4.8, 12.61], [-2.02, -4.25, 14.79], [-1.95, -1.16, 14.57], [5.87, -7.33, 16.61], [-3.81, -5.07, 16.77], [2.01, -4.52, 6.53], [-7.93, -6.64, 6.72], [0.02, -1.68, 8.53], [0.05, -4.68, 8.6], [2.01, -4.23, 10.58], [-7.89, -6.84, 10.61], [0.01, -1.69, 12.61], [-0.02, -4.8, 12.66], [1.99, -4.18, 14.69], [-8.02, -6.79, 14.72], [-0.09, -1.59, 16.74], [0.16, -4.97, 16.43], [-5.92, -4.52, 6.53], [3.97, -6.64, 6.72], [2.0, -7.44, 8.53], [-7.89, -4.68, 8.6], [-5.92, -4.23, 10.58], [4.0, -6.84, 10.61], [1.97, -7.42, 12.55], [-7.94, -4.81, 12.62], [-5.93, -4.18, 14.55], [4.0, -6.89, 14.33], [2.14, -7.38, 16.71], [-7.88, -4.87, 16.85], [5.97, -4.52, 6.53], [-3.97, -6.64, 6.72], [-5.93, -7.44, 8.53], [4.01, -4.68, 8.6], [5.98, -4.23, 10.58], [-3.93, -6.84, 10.61], [-5.93, -7.41, 12.61], [3.98, -4.71, 12.6], [5.97, -4.14, 14.67], [-3.9, -6.85, 14.62], [-5.96, -6.95, 16.66], [3.99, -5.36, 16.56], [0.02, -10.27, 6.53], [0.0, -6.64, 6.72], [-1.97, -7.44, 8.53], [7.98, -4.68, 8.6], [0.03, -9.99, 10.58], [0.04, -6.84, 10.61], [-1.95, -7.43, 12.62], [8.01, -4.79, 12.66], [0.09, -9.98, 14.74], [0.04, -6.93, 14.62], [-1.79, -7.39, 16.8], [7.8, -4.99, 16.41], [6.14, -5.81, 29.43], [2.92, -4.03, 29.39], [-7.04, -5.86, 28.95], [4.85, -7.41, 27.58], [5.07, -3.93, 27.54], [1.99, -2.39, 27.48], [-9.25, -5.86, 26.13], [3.92, -5.75, 25.7], [-5.9, -7.83, 25.63], [-7.12, -5.79, 22.62], [6.15, -5.99, 22.7], [3.0, -3.83, 22.5], [1.38, -2.17, 20.91], [8.2, -5.59, 20.94], [5.59, -4.03, 20.96], [-5.94, -7.8, 19.61], [-9.14, -5.71, 19.28], [4.0, -5.67, 19.21], [-0.47, -9.65, 29.43], [-3.69, -7.86, 29.39], [-3.74, -3.94, 28.95], [8.16, -5.49, 27.58], [-1.54, -7.77, 27.54], [-4.62, -6.23, 27.48], [-5.94, -3.95, 26.13], [-2.69, -9.58, 25.7], [-2.59, -5.91, 25.63], [-3.65, -3.8, 22.5], [-0.26, -9.59, 22.45], [-3.86, -7.57, 22.55], [-5.14, -5.33, 20.78], [2.31, -9.59, 20.77], [-1.88, -8.08, 20.82], [-2.67, -5.66, 19.33], [-5.79, -3.91, 18.41], [-2.57, -9.84, 18.82], [2.84, -7.73, 29.43], [-0.38, -5.95, 29.39], [-0.43, -2.02, 28.95], [1.55, -9.32, 27.58], [1.77, -5.85, 27.54], [-1.31, -4.31, 27.48], [-2.64, -2.03, 26.13], [0.61, -7.66, 25.7], [0.71, -3.99, 25.63], [-0.49, -1.8, 22.85], [2.84, -7.54, 22.51], [-0.56, -5.94, 22.44], [-1.06, -3.67, 20.96], [4.81, -8.06, 20.67], [1.6, -5.44, 20.86], [0.7, -3.99, 18.8], [-2.5, -2.0, 19.3], [0.56, -7.71, 19.38]], "largest_force_eV_per_A": 0.051}, "notes_on_the_results": {"warnings": ["In the joined cell, through much of the slab of TaTe₂, some distances between neighbours have changed by about 0.5 Å beyond any strain, so it may no longer have the structure that is named."]}, "run_times": ["structure search with the learned potential PET-MAD and D3 (114 atoms): 188 s on 16 vCPUs (Intel Xeon).", "r²SCAN+rVV10 relaxation of a slab in our DFT code, 3 runs (54 to 114 atoms): 121 to 2,010 s each on 16 vCPUs (Intel Xeon).", "r²SCAN+rVV10 single point of a slab in our DFT code, 3 runs (54 to 114 atoms): 73 to 941 s each on 16 vCPUs (AMD EPYC, Intel Xeon)."]}